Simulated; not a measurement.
{"formula": "Ti5Nb2Mo2", "space_group": "C2/m", "property": "orbital make-up of the electronic states", "method": {"name": "r²SCAN, with Löwdin's projections of the states", "program": "our DFT code", "known_error": "In our tests on 61 crystals, our DFT code and VASP agreed within 0.05 eV on a centre and 1 point on a share nine times in ten, but another choice of orbitals often changes a share by 10 to 60% of itself, and typically moves a centre by 0.1 eV, or by 0.3 for an early metal's d and 0.7 for a metal's p."}, "notes": ["Our DFT code projects the states on free atoms' orbitals, made orthogonal by Löwdin's method, and our own script averages over energy, so counts and shares are approximate.", "A shell's centre is the mean energy of the middle 80% of its filled states, over all its element's atoms, and its marks are the means around their 10% and 90% points. Its count includes its share of the bonds, so a formally empty shell has one too.", "Energies are from the Fermi level, and states are counted down to −17 eV. A shell may have gaps between its marks, so its centre is a mean and needn't be a level. Weight in a distant band can pull a mark far out, and the centre too.", "Densities of states are of both spins, and are converged to about 5%, except beside narrow peaks and in dips. Those at the Fermi level are averaged over about 0.1 eV, so beside a steep edge they take in its tail.", "The rest of the states lies in shells that aren't named, such as most elements' outer s, or in no orbital, as between the atoms. Most metals' empty p shells aren't projected on, so their neighbours' counts and shares take in part of that weight."], "structure": {"cell": {"a": 9.714, "b": 4.535, "c": 7.032, "beta": 102.16}, "sites": [["Ti", "2a", 0, 0, 0], ["Ti", "4i", 0.1221, 0, 0.655], ["Ti", "4i", 0.4288, 0, 0.6616], ["Nb", "4i", 0.3286, 0, 0.0199], ["Mo", "4i", 0.2211, 0, 0.3288]], "relaxed_in": "r²SCAN", "starting_structure": "a calculated one from the Alexandria database"}, "values": {"filled_shells": {"Ti 3d": {"electrons_per_atom": 2.8, "centre_eV": -1.29, "lower_mark_eV": -2.9, "upper_mark_eV": -0.2}, "Nb 4d": {"electrons_per_atom": 4.5, "centre_eV": -1.76, "lower_mark_eV": -3.3, "upper_mark_eV": -0.4}, "Mo 4d": {"electrons_per_atom": 5.6, "centre_eV": -1.75, "lower_mark_eV": -3.2, "upper_mark_eV": -0.5}}, "states_at_the_fermi_level_per_eV_per_atom": 1.25, "mean_states_per_eV_per_atom_in_ranges_from_the_fermi_level": {"−1.5 to 0 eV": 1.47, "−0.3 to 0 eV": 1.34, "0 to 0.3 eV": 1.25, "0 to 1.5 eV": 0.85}, "shares_at_the_fermi_level_percent": {"Ti 3d": 59, "Nb 4d": 16, "Mo 4d": 11, "the rest": 14}, "states_at_the_fermi_level_per_eV_per_atom_of_its_element": {"Ti 3d": 1.34, "Nb 4d": 0.89, "Mo 4d": 0.63}}, "ground_state": {"method": "r²SCAN", "program": "our DFT code", "energy_above_hull_meV_per_atom": 25, "magnetic_order": "none"}, "notes_on_the_results": {"notes": ["Within 1.5 eV of the Fermi level the density of states, per eV and atom and averaged over about 0.1 eV, is highest (1.61) at −0.75 eV. Within 1.5 eV of the Fermi level it is lowest (0.56) at +1.30 eV."]}, "run_times": {"this_property": ["Our DFT code, r²SCAN single point with density of states (9 atoms, 405 k-points, 2,560-point k-mesh for the density of states): 41 s on 16 vCPUs (AMD EPYC)."]}}